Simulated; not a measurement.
{"formula": "SrCe(AsO4)2", "space_group": "I-4", "property": "orbital make-up of the electronic states", "method": {"name": "r²SCAN, with Löwdin's projections of the states", "program": "our DFT code", "known_error": "In our tests on 61 crystals, our DFT code and VASP agreed within 0.05 eV on a centre and 1 point on a share nine times in ten, but another choice of orbitals often changes a share by 10 to 60% of itself, and typically moves a centre by 0.1 eV, or by 0.3 for an early metal's d and 0.7 for a metal's p."}, "notes": ["Our DFT code projects the states on free atoms' orbitals, made orthogonal by Löwdin's method, and our own script averages over energy, so counts and shares are approximate.", "A shell's centre is the mean energy of the middle 80% of its filled states, over all its element's atoms, and its marks are the means around their 10% and 90% points. Its count includes its share of the bonds, so a formally empty shell has one too.", "What a shell has below the lowest energy that is counted, as in the 2s bands of N, O and F, is left out, so its count can be short.", "Energies are from the valence-band top, and states are counted down to −12 eV, or −17 for As 4s. A shell may have gaps between its marks, so its centre is a mean and needn't be a level. Weight in a distant band can pull a mark far out, and the centre too.", "The shares of the highest filled and the lowest empty state are means over any states that are degenerate with them. Those within 0.3 eV can differ, since a flatter band nearby can outweigh that state.", "The rest of the states lies in shells that aren't named, such as most elements' outer s, or in no orbital, as between the atoms. Most metals' empty p shells aren't projected on, so their neighbours' counts and shares take in part of that weight.", "The empty d shell of Sr is projected on for the shares, and not for the counts.", "The d shells of Sr and Ce are wide enough to take in part of the neighbours' states, so their weight in the filled states can be too high.", "These states are calculated without spin–orbit coupling, which would split Ce 4f.", "The remaining notes are on the crystal's structure and ground state.", "The gap in r²SCAN is typically 20 to 30% too narrow, by our tests."], "values": {"filled_shells": {"Ce 5d": {"electrons_per_atom": 1.3, "centre_eV": -3.16, "lower_mark_eV": -6.0, "upper_mark_eV": -1.2}, "Ce 4f": {"electrons_per_atom": 0.8, "centre_eV": -1.26, "lower_mark_eV": -3.6, "upper_mark_eV": -0.2}, "As 4s": {"electrons_per_atom": 0.6, "centre_eV": -7.89, "lower_mark_eV": -10.1, "upper_mark_eV": -7.5}, "As 4p": {"electrons_per_atom": 1.1, "centre_eV": -4.41, "lower_mark_eV": -5.0, "upper_mark_eV": -3.2}, "O 2p": {"electrons_per_atom": 4.9, "centre_eV": -1.99, "lower_mark_eV": -5.1, "upper_mark_eV": -0.3}}, "shares_within_0.3_eV_of_the_valence_band_top_percent": {"O 2p": 94, "Ce 4f": 3, "the rest": 1}, "shares_within_0.3_eV_of_the_conduction_band_bottom_percent": {"Ce 4f": 93, "O 2p": 5, "the rest": 1}, "shares_of_the_highest_filled_state_percent": {"O 2p": 97, "Ce 4f": 1, "the rest": 2}, "shares_of_the_lowest_empty_state_percent": {"Ce 4f": 97, "O 2p": 2, "the rest": 1}}, "structure": {"cell": {"a": 5.126, "c": 11.577}, "sites": [["Sr", "2a", 0, 0, 0], ["Ce", "2c", 0, 0.5, 0.25], ["As", "2b", 0, 0, 0.5], ["As", "2d", 0, 0.5, 0.75], ["O", "8g", 0.1257, 0.2443, 0.4178], ["O", "8g", 0.1495, 0.7458, 0.8224]], "relaxed_in": "r²SCAN", "starting_structure": "a calculated one from the Alexandria database"}, "ground_state": {"method": "r²SCAN", "program": "our DFT code", "energy_above_hull_meV_per_atom": 0, "magnetic_order": "none"}, "run_times": {"this_property": ["Our DFT code, r²SCAN single point with density of states, 2 runs (12 atoms, 6×6×6 k-mesh, 12×12×12 k-mesh for the density of states): 22 to 27 s each on 16 vCPUs (AMD EPYC).", "Of these, the runs added for the analysis of the shells (methods run: r²SCAN) used 5.9 vCPU-minutes.", "Of these, the runs added for the analysis of the band edges (methods run: r²SCAN) used 7.2 vCPU-minutes.", "A calculation may also rest on runs that weren't added for it."]}}